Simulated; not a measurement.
{"material": "amorphous SiO₂/largely crystalline HfO₂ with an oxide layer of 75% Tc and 25% Zr", "family": "dipole layers between amorphous silica and largely crystalline hafnia", "design": {"dopant": "Tc", "codopant": "Zr", "share": 25}, "added_cations_1e14_per_cm2": {"Tc": 5.44, "Zr": 1.81}, "method": "Learned potentials made this structure. NEP89 quenched the two films, and PET-MAD relaxed them, and then, with every mass set to 25 u, melted the middle of the stack at 5000 K, held it at 3200 K for 4.5 ps, cooled it to 1400 K in 9 ps and then to 100 K, and relaxed it. r²SCAN at 500 eV (PAW, Γ point, dipole correction) then relaxed it for up to 12 steps, towards 0.12 eV/Å. Atoms tagged 0 stayed where the potentials put them, and those tagged 2 moved as one body. The undoped stacks' and crystalline oxides' values were calculated beforehand in the DFT code, with the same PAW files. A threshold shift is the vacuum step of a blank, which is the same stack with a layer of HfO₂, less this stack's. In trials with Tc alone, no chain of bonds joined the silica to the hafnia in 8 of 11 cells. The shift of such a cell is that of two separate faces with the oxide between them, and not of a bonded gate stack.", "check_against_measurements": "This method missed its check: for six elements, differences between mean shifts were 0.32 V off, where 0.25 was allowed and predicting no change gives 0.44. That supports a large change's direction, and not its size. The other quantities are unchecked. No measured shift was compared for Tc. No measured shift was compared for Zr.", "limits": "There is no silicon channel, gate metal or fixed charge, and the layer was put at the interface by hand. The potentials have no explicit long-range electrostatics. PET-MAD's energies favour large dipoles more than r²SCAN's do, so it probably exaggerates differences between layers. The slab's free faces can set its gap. The melt's height is fixed by an assumed volume for each oxide, which the added thickness mostly repeats.", "note": "This is one small glass. Its step scatters from glass to glass by 0.6 to 1.2 V, depending on the layer, so only the mean of many is a prediction. A state's shares are as the DFT code divides it among the atoms, and another division would give other shares.", "zero_of_the_shifts": "The blank only adds HfO₂ to HfO₂, which should shift nothing, yet its vacuum step lies 0.26 ± 0.05 V from that of the stack with no layer, for an unknown cause. So the zero of these shifts is unsure by about that much, and those from the blank were mostly more negative than the measured ones. This layer's mean shift is negative from the blank and positive from the stack with no layer, so the calculation doesn't show which way it moves a threshold.", "r2SCAN": {"vacuum_step_hafnia_less_silica_eV": -0.734, "slab_gap_eV": 0.646, "highest_filled_state_shares": {"Si": 0.0, "O": 0.95, "Hf": 0.05, "Tc": 0.0, "Zr": 0.0}, "lowest_empty_state_shares": {"Si": 0.01, "O": 0.51, "Hf": 0.0, "Tc": 0.48, "Zr": 0.0}, "threshold_shift_V": -1.668, "largest_force_left_eV_per_angstrom": 1.2, "dopants": {"Tc": {"effective_coordination_number": 3.88, "oxygen_bond_angstrom": 1.716, "share_of_its_oxygens_on_Si": 0.17, "share_of_its_oxygens_on_Hf": 0.12}, "Zr": {"effective_coordination_number": 5.34, "oxygen_bond_angstrom": 2.08, "share_of_its_oxygens_on_Si": 0.09, "share_of_its_oxygens_on_Hf": 0.55}}, "Si_O_Si_bridges": 46, "oxygens_on_one_Si": 5, "O_O_bonds": 0}, "structure_from_the_learned_potentials": {"cell_angstrom": [10.5, 10.5, 32.0], "elements": "Si O O O O O Si Si Si O O Si O O O O Si O Si O O Si Si O O O Si O O Si O O Si Si O Si O Si O O Si Si Si O O O O O Si O O O O O O O O O Si O O O Si O Si O Si O O O Si O Hf Hf Hf O O O O O O O O O O O O Hf Hf Hf O O Hf Hf Hf O Hf Hf O Hf Hf O O O O O Hf O O O Hf Hf O Hf O O O Hf O Hf O O O O O O O O Hf O O O O O O Hf Hf Hf O Hf O O O O O O O O O Tc O Tc O O Tc O O O O O O Tc Zr O O Zr O Tc O O O O Tc O O O O", "tags": "111000101110100101011000000101000111100011001001010100101011011010010101222211222112211111121122212121211122111121112212211112222212212122211122111111111111111111111111111111111", "positions_angstrom": [[9.511, 5.973, 11.455], [8.979, 5.256, 10.115], [4.722, 9.792, 10.434], [1.648, 9.165, 5.872], [3.771, 7.743, 5.494], [7.476, 1.032, 6.135], [2.781, 2.429, 12.206], [8.667, 5.42, 8.548], [5.341, 7.323, 13.196], [1.974, 1.129, 12.659], [5.565, 3.807, 11.412], [5.131, 8.196, 6.281], [9.18, 10.306, 15.311], [7.151, 5.95, 8.428], [3.136, 3.356, 7.437], [6.57, 7.558, 12.187], [9.757, 3.975, 6.526], [8.527, 1.623, 13.498], [4.71, 3.02, 7.409], [3.76, 1.969, 10.992], [1.851, 4.544, 9.434], [0.182, 9.459, 6.488], [2.316, 7.725, 6.19], [6.136, 0.165, 8.157], [9.752, 8.157, 6.151], [8.655, 4.036, 7.714], [6.038, 0.501, 6.598], [2.164, 9.415, 11.409], [9.465, 2.635, 5.72], [1.84, 4.86, 11.013], [4.958, 1.707, 6.471], [1.26, 6.576, 5.771], [10.224, 6.617, 6.336], [3.647, 8.814, 11.173], [3.733, 3.322, 13.198], [5.226, 2.479, 10.512], [2.309, 2.3, 18.701], [5.891, 5.716, 7.439], [1.317, 1.88, 8.739], [0.708, 3.971, 7.243], [6.131, 10.358, 9.794], [4.455, 4.558, 12.384], [0.189, 0.71, 8.898], [9.818, 6.382, 7.907], [7.981, 9.591, 12.935], [0.458, 9.828, 8.064], [9.933, 0.17, 5.772], [6.328, 1.286, 10.59], [9.016, 1.282, 6.488], [1.622, 3.417, 11.685], [6.062, 6.858, 6.265], [0.217, 0.387, 10.49], [9.345, 1.273, 8.109], [4.539, 5.926, 8.331], [3.509, 7.576, 10.151], [2.402, 7.455, 7.8], [9.024, 7.523, 11.507], [9.585, 5.311, 5.598], [1.074, 0.029, 11.848], [3.323, 5.308, 11.483], [4.741, 8.423, 7.852], [4.13, 8.226, 12.618], [9.064, 0.004, 13.742], [5.104, 2.772, 8.954], [7.756, 8.545, 11.711], [5.697, 9.625, 5.775], [1.774, 3.389, 8.308], [0.64, 5.866, 11.46], [5.662, 4.224, 6.84], [5.136, 5.712, 13.279], [3.788, 7.325, 8.607], [7.316, 9.342, 10.338], [4.343, 4.394, 26.066], [7.843, 9.646, 26.084], [6.093, 1.729, 24.969], [7.843, 0.614, 24.692], [2.625, 7.169, 22.762], [2.34, 8.473, 18.926], [6.094, 8.352, 26.454], [4.344, 3.141, 24.481], [7.846, 8.395, 24.499], [3.662, 0.08, 17.736], [4.492, 7.322, 20.863], [6.091, 5.541, 26.499], [6.09, 0.295, 26.505], [4.496, 9.887, 20.354], [6.228, 1.942, 22.823], [2.846, 6.057, 20.934], [4.218, 8.682, 22.402], [6.11, 5.964, 21.305], [6.122, 7.22, 22.886], [4.343, 0.613, 24.684], [9.425, 6.055, 21.223], [0.841, 3.076, 22.379], [4.342, 9.648, 26.081], [0.842, 0.615, 24.685], [0.843, 4.395, 26.072], [7.831, 3.35, 22.401], [4.345, 8.393, 24.498], [6.107, 0.793, 21.078], [7.841, 4.393, 26.07], [10.394, 3.173, 17.604], [2.593, 0.298, 26.502], [8.284, 6.957, 15.165], [2.58, 9.7, 22.472], [6.659, 1.399, 16.158], [2.594, 6.984, 24.978], [9.589, 3.102, 26.445], [9.563, 1.896, 22.818], [9.192, 0.955, 18.783], [4.238, 3.291, 22.256], [0.847, 8.737, 22.257], [9.596, 8.354, 26.455], [7.796, 8.696, 22.384], [0.047, 2.528, 20.54], [9.547, 9.75, 22.645], [7.843, 5.869, 24.686], [9.592, 1.732, 24.973], [5.959, 9.785, 22.498], [9.594, 6.985, 24.98], [2.595, 5.542, 26.499], [9.944, 5.313, 19.302], [0.567, 9.948, 20.67], [9.551, 7.258, 22.851], [2.558, 2.085, 22.865], [2.594, 3.102, 26.437], [0.838, 3.142, 24.488], [9.594, 0.297, 26.506], [2.593, 1.731, 24.968], [7.842, 3.142, 24.484], [0.728, 7.092, 20.791], [9.593, 5.542, 26.5], [0.844, 5.866, 24.685], [2.27, 4.421, 21.955], [0.843, 8.392, 24.498], [9.54, 0.594, 21.005], [0.843, 9.648, 26.08], [6.094, 6.984, 24.978], [6.092, 3.1, 26.438], [0.726, 6.782, 18.615], [6.13, 4.483, 22.671], [9.714, 4.475, 22.427], [4.344, 5.867, 24.681], [2.593, 8.354, 26.452], [0.192, 3.238, 13.85], [4.758, 2.926, 17.418], [2.186, 2.801, 16.03], [8.869, 4.98, 12.666], [7.804, 10.04, 20.809], [1.53, 6.932, 15.234], [7.818, 4.694, 20.712], [6.965, 7.51, 16.026], [10.452, 10.21, 12.956], [4.964, 8.254, 18.041], [6.222, 2.145, 17.607], [0.779, 6.132, 16.658], [2.368, 5.833, 19.056], [2.553, 8.162, 15.791], [5.681, 7.828, 14.729], [7.459, 3.344, 18.032], [2.418, 5.812, 14.327], [1.342, 2.199, 17.344], [9.11, 3.304, 19.321], [7.495, 8.877, 16.945], [4.48, 4.818, 20.843], [9.473, 10.09, 17.363], [9.712, 2.757, 11.331], [9.33, 3.168, 12.897], [7.786, 7.241, 20.909], [6.165, 0.932, 18.846], [0.845, 0.531, 17.015], [4.603, 2.07, 20.839], [3.858, 9.286, 18.787], [7.838, 2.15, 20.741], [0.33, 7.598, 14.245], [6.525, 6.256, 17.04], [10.147, 8.427, 18.022]]}, "structure_after_r2SCAN": {"cell_angstrom": [10.5, 10.5, 32.0], "elements": "Si O O O O O Si Si Si O O Si O O O O Si O Si O O Si Si O O O Si O O Si O O Si Si O Si O Si O O Si Si Si O O O O O Si O O O O O O O O O Si O O O Si O Si O Si O O O Si O Hf Hf Hf O O O O O O O O O O O O Hf Hf Hf O O Hf Hf Hf O Hf Hf O Hf Hf O O O O O Hf O O O Hf Hf O Hf O O O Hf O Hf O O O O O O O O Hf O O O O O O Hf Hf Hf O Hf O O O O O O O O O Tc O Tc O O Tc O O O O O O Tc Zr O O Zr O Tc O O O O Tc O O O O", "tags": "111000101110100101011000000101000111100011001001010100101011011010010101222211222112211111121122212121211122111121112212211112222212212122211122111111111111111111111111111111111", "positions_angstrom": [[9.535, 6.063, 11.466], [9.015, 5.273, 10.105], [4.583, 9.817, 10.382], [1.648, 9.165, 5.872], [3.771, 7.743, 5.494], [7.476, 1.032, 6.135], [2.764, 2.394, 12.193], [8.667, 5.42, 8.548], [5.34, 7.265, 13.149], [1.934, 1.099, 12.621], [5.616, 3.725, 11.438], [5.131, 8.196, 6.281], [8.803, 10.335, 15.053], [7.151, 5.95, 8.428], [3.136, 3.356, 7.437], [6.569, 7.428, 12.116], [9.757, 3.975, 6.526], [8.342, 1.622, 13.168], [4.71, 3.02, 7.409], [3.744, 1.955, 10.974], [1.901, 4.539, 9.396], [0.182, 9.459, 6.488], [2.316, 7.725, 6.19], [6.136, 0.165, 8.157], [9.752, 8.157, 6.151], [8.655, 4.036, 7.714], [6.038, 0.501, 6.598], [2.091, 9.332, 11.446], [9.465, 2.635, 5.72], [1.872, 4.822, 10.966], [4.958, 1.707, 6.471], [1.26, 6.576, 5.771], [10.224, 6.617, 6.336], [3.592, 8.784, 11.162], [3.708, 3.298, 13.169], [5.225, 2.439, 10.506], [1.954, 2.487, 18.126], [5.891, 5.716, 7.439], [1.317, 1.88, 8.739], [0.708, 3.971, 7.243], [6.017, 10.324, 9.751], [4.475, 4.496, 12.354], [0.189, 0.71, 8.898], [9.818, 6.382, 7.907], [7.868, 9.583, 12.63], [0.458, 9.828, 8.064], [9.933, 0.17, 5.772], [6.286, 1.215, 10.586], [9.016, 1.282, 6.488], [1.612, 3.39, 11.657], [6.062, 6.858, 6.265], [0.207, 0.379, 10.478], [9.345, 1.273, 8.109], [4.539, 5.926, 8.331], [3.473, 7.546, 10.142], [2.402, 7.455, 7.8], [8.927, 7.557, 11.101], [9.585, 5.311, 5.598], [1.037, -0.008, 11.836], [3.385, 5.218, 11.381], [4.741, 8.423, 7.852], [4.148, 8.192, 12.563], [8.877, -0.019, 13.491], [5.104, 2.772, 8.954], [7.645, 8.458, 11.485], [5.697, 9.625, 5.775], [1.774, 3.389, 8.308], [0.646, 5.806, 11.294], [5.662, 4.224, 6.84], [5.094, 5.662, 13.26], [3.788, 7.325, 8.607], [7.135, 9.222, 10.149], [3.824, 4.4, 25.152], [7.324, 9.652, 25.17], [5.573, 1.735, 24.055], [7.324, 0.62, 23.777], [2.094, 7.192, 21.832], [2.02, 8.84, 17.856], [5.575, 8.358, 25.539], [3.824, 3.147, 23.567], [7.327, 8.402, 23.584], [3.325, 0.482, 16.773], [3.995, 7.391, 19.969], [5.571, 5.547, 25.584], [5.57, 0.301, 25.591], [4.109, 9.989, 19.312], [5.72, 1.969, 21.903], [2.382, 6.111, 20.029], [3.687, 8.707, 21.511], [5.605, 5.99, 20.367], [5.629, 7.252, 21.961], [3.824, 0.619, 23.77], [8.896, 6.033, 20.32], [0.352, 3.136, 21.494], [3.823, 9.654, 25.167], [0.323, 0.621, 23.77], [0.323, 4.401, 25.157], [7.301, 3.396, 21.526], [3.826, 8.399, 23.583], [5.623, 0.862, 20.159], [7.322, 4.399, 25.155], [10.121, 3.08, 16.761], [2.073, 0.304, 25.588], [7.888, 6.687, 15.596], [2.014, 9.694, 21.358], [5.661, 1.8, 15.127], [2.075, 6.99, 24.064], [9.07, 3.108, 25.53], [9.049, 1.932, 21.935], [8.717, 1.067, 18.044], [3.721, 3.314, 21.344], [0.299, 8.686, 21.302], [9.076, 8.36, 25.54], [7.269, 8.706, 21.482], [-0.415, 2.5, 19.686], [9.074, 9.764, 21.779], [7.324, 5.875, 23.772], [9.073, 1.738, 24.059], [5.412, 9.816, 21.544], [9.075, 6.991, 24.065], [2.075, 5.548, 25.585], [9.45, 5.132, 18.441], [-0.191, 9.784, 19.559], [9.062, 7.269, 21.904], [2.054, 2.114, 21.937], [2.075, 3.108, 25.522], [0.319, 3.148, 23.573], [9.074, 0.303, 25.592], [2.074, 1.737, 24.053], [7.323, 3.148, 23.57], [0.23, 7.008, 19.825], [9.073, 5.548, 25.585], [0.325, 5.872, 23.771], [1.738, 4.467, 21.018], [0.324, 8.398, 23.583], [9.014, 0.621, 20.22], [0.323, 9.655, 25.166], [5.574, 6.99, 24.063], [5.572, 3.106, 25.524], [0.209, 6.498, 17.753], [5.611, 4.524, 21.755], [9.185, 4.496, 21.541], [3.825, 5.873, 23.766], [2.074, 8.36, 25.537], [0.017, 3.227, 13.614], [4.38, 3.45, 16.918], [2.009, 2.636, 15.391], [8.634, 4.827, 12.458], [7.302, 10.077, 19.937], [0.704, 6.693, 14.297], [7.306, 4.708, 19.814], [6.538, 7.461, 16.277], [10.355, 10.19, 12.893], [4.6, 8.497, 16.902], [5.668, 2.402, 16.699], [0.227, 5.808, 15.727], [2.022, 6.024, 18.083], [1.168, 8.266, 14.685], [5.605, 7.771, 14.667], [7.158, 3.343, 16.91], [2.029, 5.882, 13.644], [1.116, 2.169, 16.725], [8.628, 3.188, 18.452], [7.23, 8.887, 16.948], [3.959, 4.856, 19.943], [9.331, 10.017, 16.998], [9.738, 2.785, 11.107], [9.185, 3.128, 12.629], [7.298, 7.272, 19.996], [5.762, 1.123, 17.877], [0.615, 0.468, 16.581], [4.108, 2.115, 19.913], [3.526, 9.573, 17.708], [7.347, 2.182, 19.864], [-0.626, 6.685, 13.118], [6.018, 6.376, 17.476], [9.839, 8.141, 17.149]]}, "run_times": ["melt and quench of 2 cells with the learned potential PET-MAD, 64 runs (177 atoms): 2,389 to 5,946 s each on 4 vCPUs (AMD EPYC, Intel Xeon).", "r²SCAN relaxation, 128 runs (177 atoms): 175 to 1,146 s each on 16 vCPUs (AMD EPYC, Intel Xeon).", "HSE06 single point, 2 runs (177 atoms): 829 to 1,433 s each on 16 vCPUs (AMD EPYC, Intel Xeon)."]}